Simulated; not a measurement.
{"formula": "CaCrSi4O10", "space_group": "P4/ncc", "property": "orbital make-up of the electronic states", "method": {"name": "r²SCAN+U (U = 1 eV on Cr), with Löwdin's projections of the states", "program": "our DFT code", "known_error": "In our tests on eleven compounds of Cr to Ni, VASP's U, which acts on other orbitals than our DFT code's, gave the d states 1 to 9 points more of the valence edge, in one made the lowest empty state another band's, and moved the d states' centre up by up to 0.4 eV and the anion's p down by up to 0.6 in the five where those were compared, while another choice of orbitals often changes a share by 10 to 60% of itself."}, "notes": ["Our DFT code projects the states on free atoms' orbitals, made orthogonal by Löwdin's method, and our own script averages over energy, so counts and shares are approximate.", "A shell's centre is the mean energy of the middle 80% of its filled states, over all its element's atoms, and its marks are the means around their 10% and 90% points. Its count includes its share of the bonds, so a formally empty shell has one too.", "What a shell has below the lowest energy that is counted, as in the 2s bands of N, O and F, is left out, so its count can be short.", "Energies are from the valence-band top, and states are counted down to −12 eV. A shell may have gaps between its marks, so its centre is a mean and needn't be a level. Weight in a distant band can pull a mark far out, and the centre too.", "The U lowers the filled states of the shell that it acts on and raises the empty ones, so these figures depend on its size.", "The shares of the highest filled and the lowest empty state are means over any states that are degenerate with them. Those within 0.3 eV can differ, since a flatter band nearby can outweigh that state.", "The empty d shell of Ca is projected on for the shares, and not for the counts.", "The d shell of Ca is wide enough to take in part of the neighbours' states, so its weight in the filled states can be too high.", "The remaining notes are on the crystal's structure and ground state.", "In our tests on oxides, the gap in r²SCAN with a U missed measured ones by 0.5 eV on average, and was about as often too wide as too narrow.", "r²SCAN+U can choose the wrong magnetic order, or give one to a crystal that really has none."], "caution": "Some of these results are doubtful; see the notes after them.", "values": {"filled_shells": {"Cr 3d": {"electrons_per_atom": 4.4, "centre_eV": -0.76, "lower_mark_eV": -4.7, "upper_mark_eV": 0.0}, "Si 3p": {"electrons_per_atom": 0.9, "centre_eV": -6.78, "lower_mark_eV": -9.4, "upper_mark_eV": -3.8}, "O 2p": {"electrons_per_atom": 5.2, "centre_eV": -4.78, "lower_mark_eV": -8.8, "upper_mark_eV": -2.6}}, "shares_within_0.3_eV_of_the_valence_band_top_percent": {"Cr 3d": 81, "O 2p": 13, "Si 3p": 1, "Ca 3d": 1, "the rest": 5}, "shares_within_0.3_eV_of_the_conduction_band_bottom_percent": {"Cr 3d": 20, "Si 3p": 6, "O 2p": 3, "Ca 3d": 1, "the rest": 70}, "shares_of_the_highest_filled_state_percent": {"Cr 3d": 82, "O 2p": 15, "Si 3p": 1, "the rest": 2}, "shares_of_the_lowest_empty_state_percent": {"Cr 3d": 17, "Si 3p": 5, "O 2p": 1, "Ca 3d": 1, "the rest": 77}}, "structure": {"origin_choice": 2, "cell": {"a": 7.389, "c": 15.155}, "sites": [["Ca", "4b", 0.75, 0.25, 0], ["Cr", "4c", 0.25, 0.25, 0.0795], ["Si", "16g", 0.0022, 0.0781, 0.3526], ["O", "8f", 0.5428, 0.4572, 0.25], ["O", "16g", 0.0004, 0.1457, 0.0815], ["O", "16g", 0.0004, 0.2043, 0.8729]], "relaxed_in": "r²SCAN+U (U = 1 eV on Cr)", "starting_structure": "a measured one from the Crystallography Open Database"}, "ground_state": {"method": "r²SCAN+U", "program": "our DFT code", "energy_above_hull_meV_per_atom": 24, "magnetic_order": "antiferromagnetic", "kind_of_order_is_decided_in_this_method": false}, "notes_on_the_results": {"notes": ["The rest of the states lies in shells that aren't named, such as most elements' outer s, or in no orbital, as between the atoms. At the conduction-band bottom it is so large that the named shells are a poor description. Most metals' empty p shells aren't projected on, so their neighbours' counts and shares take in part of that weight.", "The remaining notes are on the crystal's structure and ground state.", "The lowest calculated mixture of competing phases rests on the fitted energy of Cr, with which that metal's compounds are usually off by 0.1 eV for each of its atoms, and seldom by over 0.3. Alloys and other metal-rich compounds of Cr are left out in r²SCAN+U, and one of them might lower the mixture.", "The magnetic order is undecided, since the lowest states are too close to rank with confidence.", "The gap depends on the order: in r²SCAN+U and on the same k-points, another state, with a net moment of 2.0 μB per formula unit, has a gap that is 0.14 eV narrower.", "The electrons with a U may settle in several states, and this is the lowest that a search found in this cell."]}, "run_times": {"this_property": ["Our DFT code, r²SCAN+U single point with density of states, 2 runs (64 atoms, 48 k-points, 256-point k-mesh for the density of states, spin-polarised): 8.7 to 11 min each on 16 vCPUs (AMD EPYC).", "Of these, the runs added for the analysis of the shells (methods run: r²SCAN+U) used 2.3 vCPU-hours.", "Of these, the runs added for the analysis of the band edges (methods run: r²SCAN+U) used 3.0 vCPU-hours.", "A calculation may also rest on runs that weren't added for it."]}}